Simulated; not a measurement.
{"formula": "Ti3Nb2B6", "space_group": "Cmmm", "property": "relaxed structure and formation energy", "method": {"name": "r²SCAN", "program": "dft", "known_error": "On alloys and other crystals with few anions or none in our tests, it missed measured formation enthalpies by 0.05 eV per atom and volumes by 1.5% on average. Its competing phases and elements may have used any of our builds. Put on one zero, their energies agreed within 0.13 meV per atom in nine of ten, but about one magnetic run in fifty ended in another state."}, "notes": ["A learned potential took the relaxation's first steps, and DFT finished it. No distortion of lower symmetry was looked for, except any that an order of spins or orbitals brings, so the crystal may be unstable against one.", "The hull is built from a list of measured and predicted phases of these elements, in the same method. Most of those were relaxed by a learned potential and then loosely by DFT, which in a few left the potential's cell as it was.", "In our tests the cohesive energies of 22 transition metals missed by 0.4 eV per atom on average, and a compound carries its elements' errors in proportion.", "The states at the Fermi level are averaged over about 0.1 eV.", "A label such as Ti1 counts that element's sites, in the structure's order.", "The formation energy is relative to ω-Ti (lower in r²SCAN than its usual form), bcc Nb and α-rhombohedral B."], "values": {"formation_energy_eV_per_atom": -0.935, "energy_above_hull_meV_per_atom": 10, "cohesive_energy_eV_per_atom": 6.76, "band_gap_eV": 0.0, "states_at_fermi_level_per_eV_per_atom": 0.32, "unenhanced_sommerfeld_coefficient_mJ_per_K2_per_mol_of_atoms": 0.75, "density_g_per_cm3": 5.76, "volume_Å3_per_atom": 10.33, "magnetic_order": "none", "dimensions_of_bonding": 3, "is_polar": false, "nearest_neighbours_Å": {"B–B": 1.75, "Nb–B": 2.37, "Ti–B": 2.37}, "neighbours": {"Ti1": "12 B (8 at 2.41 and 4 at 2.45 Å), 4 Nb at 3.01 Å and 4 Ti (2 at 3.07 and 2 at 3.28 Å)", "Ti2": "7 B (4 at 2.37, 2 at 2.38 and 1 at 2.57 Å), 4 Nb at 2.89 Å and 6 Ti (2 at 2.91, 2 at 3.07 and 2 at 3.28 Å)", "Nb": "7 B (2 at 2.37, 4 at 2.38 and 1 at 2.56 Å), 6 Ti (4 at 2.89 and 2 at 3.01 Å) and 4 Nb (2 at 3.07 and 2 at 3.28 Å)", "B1": "2 B at 1.82 Å (115° apart), 6 Ti (4 at 2.37 and 2 at 2.38 Å) and 1 Nb at 2.56 Å", "B2": "2 B at 1.80 Å (117° apart), 4 Nb at 2.38 Å and 3 Ti (2 at 2.45 and 1 at 2.57 Å)", "B3": "3 B (1 at 1.75 and 2 at 1.80 Å), 2 Nb at 2.37 Å and 4 Ti at 2.41 Å"}, "lowest_mixture_of_other_formulas": [{"formula": "TiNb3B4", "space_group": "Pmm2", "share_of_atoms": 0.485, "formation_energy_eV_per_atom": -0.872, "structure_is_by_analogy": true}, {"formula": "Ti3B4", "space_group": "Immm", "share_of_atoms": 0.424, "formation_energy_eV_per_atom": -0.993, "structure_is_from": "the Materials Project"}, {"formula": "TiB2", "space_group": "P6/mmm", "share_of_atoms": 0.091, "formation_energy_eV_per_atom": -1.115, "structure_is_from": "the Materials Project"}], "energy_above_that_mixture_meV_per_atom": 10}, "structure": {"cell": {"a": 3.074, "b": 22.52, "c": 3.282}, "sites": [["Ti", "2a", 0, 0, 0], ["Ti", "4j", 0, 0.1951, 0.5], ["Nb", "4i", 0, 0.3852, 0], ["B", "4i", 0, 0.2716, 0], ["B", "4j", 0, 0.0808, 0.5], ["B", "4j", 0, 0.4611, 0.5]], "relaxed_in": "r²SCAN", "before_relaxation": {"source": "a calculated one from the Open Quantum Materials Database", "space_group": "Cmmm", "cell": {"a": 3.081, "b": 22.529, "c": 3.284}, "sites": [["Ti", "2a", 0, 0, 0], ["Ti", "4j", 0, 0.1952, 0.5], ["Nb", "4i", 0, 0.3849, 0], ["B", "4i", 0, 0.2716, 0], ["B", "4j", 0, 0.0807, 0.5], ["B", "4j", 0, 0.4611, 0.5]]}}, "notes_on_the_results": {"notes": ["Another structure of this formula, one from OQMD in space group Cmmm too but with its atoms arranged differently, lies 9 meV per atom below the crystal. That structure has a formation energy of −0.945 eV per atom and 10.3 Å³ per atom, and is listed with 11 atoms in its primitive cell. On its own mesh of k-points, that structure's gap is zero in r²SCAN.", "No lower state came from starting with parallel spins."]}, "run_times": {"relaxation_and_ground_state": ["The learned potential PET-MAD, first guess at the structure, which DFT may not use (11 atoms): 20 s on 4 vCPUs (AMD EPYC).", "r²SCAN single point, 2 runs (11 atoms): 9 s (432 k-points, light settings) and 11 s (100 k-points, spin-polarised) on 4 vCPUs (AMD EPYC).", "r²SCAN single point, 3 runs (11 atoms): from 6 s to 7 s (both of those: 432 k-points, spin-polarised, light settings) on 16 vCPUs (AMD EPYC), summing to 20 s.", "r²SCAN relaxation (11 atoms, 495 k-points, 6 steps): 10 s on 16 vCPUs (Intel Xeon).", "r²SCAN single point with band energies (11 atoms, 560 k-points, bands at 429 k-points): 9 s on 16 vCPUs (AMD EPYC).", "Together these used 13 vCPU-minutes."]}}